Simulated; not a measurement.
{"material": "amorphous Dy₀.₆Si₀.₄O₁.₇ on SiGe₃", "family": "amorphous insulators on silicon, germanium and other cubic channels", "design": {"channel": "SiGe3", "host": "Dy", "guest": "Si", "share": 0.4, "nitrogen": 0}, "what": "one periodic stack of amorphous Dy₀.₆Si₀.₄O₁.₇ and SiGe₃(001), with two interfaces", "formula": "Dy28Ge64O96Si43", "method": "A stack is periodic, with two abrupt interfaces on SiGe₃(001), and has no native oxide, interlayer, hydrogen or fixed charge. The insulator has just enough extra anions to take the electrons of the faces' cut bonds. The channel is an unstrained, ordered cell of eight atoms, and not a random alloy. The insulator was melted and quenched between the faces by the learned potential PET-MAD, with every mass set to 25 u, under restraints that keep the channel whole, its back bonds free of anions, the anions apart and the film unpolarised. Then r²SCAN relaxed it for up to about eight steps at one k-point, with the channel's inner planes held, and lined up the two sides by the potentials at their atoms. The insulator's edges are medians over 6 cells of the glass alone, which PET-MAD quenched and r²SCAN relaxed. They are from PBE0 with 1/ε∞ of exact exchange, in one snapshot of PET-MAD's zero-point and 300 K vibrations. The channel's edges are HSE06's at r²SCAN's lattice, with the valence edge raised as spin–orbit coupling raises r²SCAN's. The code is our DFT code, but for the channel's lattice and spin–orbit shift and the glass's ε∞, which are VASP's.", "check_against_measurements": {"summary": "This method failed its check, against internal photoemission from one group on 12 channels and photoemission from seven groups on silicon. Between channels, a change in the insulator's conduction edge over the channel's valence edge was 0.68 eV off (root mean square), where 0.5 was allowed and predicting no change gives 0.70. A change of insulator was 0.69 eV off for electrons, against 0.64, and 0.87 for holes, against 0.92. Without silica, both were about twice as far off as predicting no change. Against internal photoemission, the conduction edges of insulators other than silica lay 0.5 eV too low on silicon, on average, and 0.5 eV too high on germanium. Barriers for holes were 0.7 eV too high on average, and Al₂O₃'s and HfO₂'s on silicon 0.9 to 2.3 eV too high. Nine of the alloy channels weren't compared, SiGe among them. The channel's gap, which the barrier for electrons subtracts, is unchecked, as are the density, the permittivity and the bonds.", "properties": {}}, "known_limit": "Where our DFT code holds a lanthanide's 4f shell in the core, it uses pslibrary's PAW files with an added f projector. That projector was set by agreement with VASP, so a repeat in VASP isn't wholly independent.", "caveats": ["The potential feels no long-range field, and it sets where the ions near the interface end up, and so the interface's dipole. Melting eight pairs again in r²SCAN moved their mean barriers by up to 0.7 eV, and the standard errors leave that out.", "A stack has a gap if r²SCAN gives it over 0.3 eV at its one k-point. The others are averaged in, and the mean is unsound if they are the majority.", "The learned potential treated Dy as Y. DFT has Dy with its 4f shell in the core, so the edges leave out any 4f levels.", "By our own rule, a cell is partly crystallised if its cations' strongest Bragg peak is over half a perfect crystal's. Glassy ones have 0.15 to 0.4 of it, and some lie between.", "The hybrid's gaps of these glasses can miss those of real films by about 2 eV either way. Silica's is 9.9 eV against a measured 8.9 (Afanas'ev and Stesmans, 2000)."], "this_stack": {"electron_barrier_ev": 2.408, "hole_barrier_ev": 3.696, "r2scan_gap_at_one_k_point_ev": 1.018}, "mean_of_all_stacks": {"electron_barrier_ev": 2.967, "hole_barrier_ev": 3.135, "percent_with_a_gap": 60.0}, "partly_crystallised": false, "strongest_bragg_peak_of_the_cations": 0.163, "mean_atom_of_the_channel_faces": {"bonds_to_insulator_anions": 2.125, "bonds_to_insulator_cations": 0.0, "bonds_along_the_face": 0.0, "share_with_under_four_bonds": 0.0}, "largest_force_left_ev_angstrom": 0.044, "quench_ps": 13.8, "structure_from_learned_potential": {"lattice_angstrom": [[11.229, 0.0, 0.0], [0.0, 11.229, 0.0], [0.0, 0.0, 32.062]], "sites_fractional": [["Ge", 0.0271, 0.0137, 0.4396], ["Ge", 0.244, 0.2212, 0.443], ["Ge", 0.0409, 0.5318, 0.4276], ["Ge", 0.2307, 0.7529, 0.4652], ["Ge", 0.5329, 0.9965, 0.4354], ["Ge", 0.7391, 0.2422, 0.4344], ["Ge", 0.5073, 0.5191, 0.4298], ["Ge", 0.738, 0.7335, 0.4329], ["Ge", 0.3763, 0.1115, 0.396], ["Ge", 0.357, 0.6415, 0.395], ["Ge", 0.8886, 0.1251, 0.3943], ["Ge", 0.8808, 0.6248, 0.3899], ["Si", 0.1526, 0.3763, 0.3945], ["Si", 0.1475, 0.8732, 0.4004], ["Si", 0.6274, 0.3782, 0.3907], ["Si", 0.6397, 0.8751, 0.3874], ["Si", 0.2524, 0.9941, 0.3518], ["Si", 0.2588, 0.503, 0.3494], ["Si", 0.7587, 0.0063, 0.3494], ["Si", 0.7519, 0.4992, 0.3492], ["Ge", 0.0098, 0.2604, 0.3523], ["Ge", 0.0104, 0.7611, 0.3525], ["Ge", 0.4983, 0.248, 0.3516], ["Ge", 0.4991, 0.7506, 0.3503], ["Ge", 0.1264, 0.1236, 0.3065], ["Ge", 0.3736, 0.3764, 0.3065], ["Ge", 0.1264, 0.6236, 0.3065], ["Ge", 0.3736, 0.8764, 0.3065], ["Ge", 0.6264, 0.1236, 0.3065], ["Ge", 0.8736, 0.3764, 0.3065], ["Ge", 0.6264, 0.6236, 0.3065], ["Ge", 0.8736, 0.8764, 0.3065], ["Ge", 0.0014, 0.9986, 0.2617], ["Ge", 0.2486, 0.2514, 0.2617], ["Ge", 0.0014, 0.4986, 0.2617], ["Ge", 0.2486, 0.7514, 0.2617], ["Ge", 0.5014, 0.9986, 0.2617], ["Ge", 0.7486, 0.2514, 0.2617], ["Ge", 0.5014, 0.4986, 0.2617], ["Ge", 0.7486, 0.7514, 0.2617], ["Ge", 0.3736, 0.1236, 0.2179], ["Ge", 0.3736, 0.6236, 0.2179], ["Ge", 0.8736, 0.1236, 0.2179], ["Ge", 0.8736, 0.6236, 0.2179], ["Si", 0.1264, 0.3764, 0.2179], ["Si", 0.1264, 0.8764, 0.2179], ["Si", 0.6264, 0.3764, 0.2179], ["Si", 0.6264, 0.8764, 0.2179], ["Si", 0.2486, 0.9986, 0.1751], ["Si", 0.2486, 0.4986, 0.1751], ["Si", 0.7486, 0.9986, 0.1751], ["Si", 0.7486, 0.4986, 0.1751], ["Ge", 0.0014, 0.2514, 0.1751], ["Ge", 0.0014, 0.7514, 0.1751], ["Ge", 0.5014, 0.2514, 0.1751], ["Ge", 0.5014, 0.7514, 0.1751], ["Ge", 0.1264, 0.1236, 0.1313], ["Ge", 0.3736, 0.3764, 0.1313], ["Ge", 0.1264, 0.6236, 0.1313], ["Ge", 0.3736, 0.8764, 0.1313], ["Ge", 0.6264, 0.1236, 0.1313], ["Ge", 0.8736, 0.3764, 0.1313], ["Ge", 0.6264, 0.6236, 0.1313], ["Ge", 0.8736, 0.8764, 0.1313], ["Ge", 0.9966, 0.0021, 0.0849], ["Ge", 0.2445, 0.2557, 0.0843], ["Ge", 0.9974, 0.5016, 0.0843], ["Ge", 0.2495, 0.7519, 0.0873], ["Ge", 0.5012, 0.0012, 0.0845], ["Ge", 0.7453, 0.2536, 0.083], ["Ge", 0.5022, 0.4959, 0.0881], ["Ge", 0.7566, 0.7454, 0.0857], ["Ge", 0.3658, 0.1208, 0.0407], ["Ge", 0.3661, 0.6114, 0.0467], ["Ge", 0.8567, 0.1153, 0.0367], ["Ge", 0.8601, 0.6056, 0.037], ["Si", 0.1214, 0.3839, 0.038], ["Si", 0.134, 0.8811, 0.0444], ["Si", 0.6232, 0.3864, 0.0399], ["Si", 0.6307, 0.8729, 0.0438], ["Si", 0.2264, 0.0191, 0.997], ["Si", 0.2649, 0.4934, 0.9958], ["Si", 0.7672, 0.9508, 0.9931], ["Si", 0.678, 0.5106, 0.9814], ["Ge", 0.0111, 0.2263, 0.9978], ["Ge", 0.9997, 0.758, 0.0051], ["Ge", 0.4671, 0.2756, 0.9999], ["Ge", 0.507, 0.7295, 0.0086], ["Si", 0.7495, 0.8505, 0.5932], ["Si", 0.1036, 0.9915, 0.8481], ["O", 0.2137, 0.2662, 0.9109], ["O", 0.2067, 0.0933, 0.8464], ["Dy", 0.3492, 0.1181, 0.8967], ["Si", 0.2524, 0.5301, 0.6265], ["O", 0.7673, 0.032, 0.815], ["O", 0.082, 0.9298, 0.8039], ["O", 0.1867, 0.9508, 0.6357], ["Dy", 0.3737, 0.3608, 0.6873], ["O", 0.9753, 0.2394, 0.9417], ["O", 0.6104, 0.6376, 0.4469], ["O", 0.5805, 0.111, 0.5403], ["O", 0.8747, 0.7351, 0.679], ["O", 0.1243, 0.9014, 0.8876], ["O", 0.2346, 0.6734, 0.8708], ["Si", 0.0443, 0.2931, 0.8125], ["Dy", 0.6181, 0.2762, 0.6156], ["Si", 0.6994, 0.3228, 0.7038], ["O", 0.5472, 0.9131, 0.4821], ["O", 0.6186, 0.8944, 0.5706], ["O", 0.6395, 0.4912, 0.6144], ["O", 0.7852, 0.9313, 0.633], ["Dy", 0.2345, 0.4787, 0.8888], ["Dy", 0.7351, 0.0329, 0.6883], ["O", 0.8525, 0.1377, 0.5211], ["Dy", 0.805, 0.5067, 0.7811], ["Si", 0.2844, 0.6725, 0.823], ["O", 0.4368, 0.9464, 0.8767], ["O", 0.7552, 0.2439, 0.6644], ["O", 0.9615, 0.0343, 0.8647], ["O", 0.48, 0.6175, 0.5617], ["O", 0.6309, 0.1261, 0.4534], ["Si", 0.4021, 0.7122, 0.6752], ["Si", 0.0189, 0.4646, 0.5128], ["O", 0.6413, 0.6574, 0.9821], ["O", 0.0536, 0.4365, 0.912], ["O", 0.3475, 0.8056, 0.8125], ["O", 0.4797, 0.194, 0.7609], ["O", 0.8966, 0.8807, 0.9871], ["O", 0.7923, 0.4613, 0.9577], ["Si", 0.0058, 0.4814, 0.6713], ["Dy", 0.9433, 0.8844, 0.9156], ["Si", 0.5316, 0.0167, 0.5747], ["Si", 0.0746, 0.2948, 0.9089], ["O", 0.3531, 0.1639, 0.6897], ["O", 0.0291, 0.3558, 0.6936], ["O", 0.0638, 0.8085, 0.7131], ["O", 0.3575, 0.6829, 0.4904], ["Dy", 0.9818, 0.7847, 0.5248], ["O", 0.9387, 0.9367, 0.4759], ["O", 0.1581, 0.4458, 0.5154], ["Dy", 0.148, 0.4802, 0.7632], ["Si", 0.5254, 0.3729, 0.919], ["O", 0.3032, 0.3881, 0.7468], ["O", 0.4886, 0.2446, 0.9417], ["O", 0.3465, 0.7765, 0.7165], ["Si", 0.8238, 0.2729, 0.5278], ["O", 0.3938, 0.9748, 0.5757], ["O", 0.6896, 0.6253, 0.897], ["O", 0.2533, 0.614, 0.5858], ["O", 0.0461, 0.8069, 0.5893], ["Si", 0.4652, 0.8492, 0.8416], ["O", 0.567, 0.8769, 0.807], ["O", 0.1715, 0.3805, 0.8258], ["O", 0.7252, 0.9361, 0.9442], ["O", 0.2813, 0.9758, 0.9529], ["O", 0.0611, 0.7623, 0.9525], ["Dy", 0.3307, 0.5116, 0.5291], ["Dy", 0.7483, 0.9845, 0.5051], ["O", 0.1168, 0.109, 0.9873], ["O", 0.8635, 0.5306, 0.8531], ["O", 0.8471, 0.7803, 0.8681], ["O", 0.643, 0.4184, 0.8024], ["Dy", 0.9551, 0.2088, 0.73], ["O", 0.3103, 0.3996, 0.6229], ["O", 0.3399, 0.0078, 0.753], ["Dy", 0.3049, 0.2355, 0.7971], ["O", 0.8878, 0.6987, 0.7622], ["O", 0.346, 0.3757, 0.9879], ["O", 0.5578, 0.4635, 0.9568], ["O", 0.7097, 0.6614, 0.8168], ["O", 0.7816, 0.2118, 0.8625], ["O", 0.5206, 0.0136, 0.7029], ["O", 0.9271, 0.0476, 0.6951], ["Dy", 0.6034, 0.7837, 0.9234], ["O", 0.68, 0.5521, 0.5361], ["O", 0.5433, 0.6966, 0.6889], ["O", 0.8357, 0.885, 0.5548], ["Dy", 0.2365, 0.8178, 0.5825], ["Si", 0.5761, 0.5129, 0.5686], ["Dy", 0.5203, 0.8497, 0.7414], ["Dy", 0.2483, 0.7811, 0.9298], ["O", 0.7082, 0.8856, 0.734], ["O", 0.473, 0.4572, 0.479], ["O", 0.7482, 0.3146, 0.5684], ["O", 0.0098, 0.2681, 0.8633], ["O", 0.7406, 0.235, 0.7422], ["O", 0.1159, 0.5233, 0.6423], ["O", 0.1207, 0.2351, 0.7715], ["O", 0.4418, 0.2111, 0.8463], ["Si", 0.7867, 0.6497, 0.8611], ["Dy", 0.8319, 0.5121, 0.5779], ["O", 0.5635, 0.3364, 0.6845], ["O", 0.5015, 0.7307, 0.8675], ["O", 0.5062, 0.3847, 0.5594], ["O", 0.7451, 0.4601, 0.7137], ["O", 0.1048, 0.6487, 0.4595], ["Si", 0.8628, 0.1165, 0.8379], ["Dy", 0.7772, 0.8484, 0.7951], ["O", 0.9677, 0.5861, 0.5349], ["O", 0.7562, 0.7795, 0.4855], ["O", 0.1838, 0.6674, 0.7864], ["O", 0.3358, 0.5833, 0.6665], ["O", 0.3869, 0.8012, 0.6363], ["Dy", 0.2025, 0.8583, 0.7582], ["Dy", 0.7185, 0.619, 0.6657], ["Dy", 0.3659, 0.001, 0.6454], ["O", 0.1236, 0.1283, 0.4604], ["O", 0.4412, 0.7759, 0.9598], ["Dy", 0.5628, 0.7217, 0.5094], ["O", 0.7474, 0.7093, 0.6028], ["O", 0.9366, 0.1819, 0.8006], ["O", 0.3425, 0.2462, 0.4844], ["O", 0.8865, 0.5027, 0.6441], ["Dy", 0.0013, 0.897, 0.6502], ["O", 0.9636, 0.4493, 0.466], ["O", 0.6337, 0.3703, 0.8859], ["Dy", 0.6195, 0.2318, 0.8163], ["Si", 0.4262, 0.1004, 0.7281], ["Si", 0.9589, 0.7099, 0.7186], ["O", 0.2468, 0.5734, 0.9543], ["Dy", 0.8363, 0.3822, 0.8987], ["O", 0.9705, 0.4007, 0.7867], ["Dy", 0.5239, 0.2704, 0.5023], ["O", 0.0165, 0.5731, 0.713], ["O", 0.1746, 0.8203, 0.5126], ["O", 0.9381, 0.3627, 0.5371], ["Dy", 0.548, 0.536, 0.8468], ["O", 0.5506, 0.085, 0.6199], ["O", 0.7387, 0.312, 0.4863], ["O", 0.4223, 0.4398, 0.8929], ["O", 0.3712, 0.5603, 0.8187]]}, "structure_after_r2scan": {"lattice_angstrom": [[11.229, 0.0, 0.0], [0.0, 11.229, 0.0], [0.0, 0.0, 32.062]], "sites_fractional": [["Ge", 0.0177, 0.0198, 0.4407], ["Ge", 0.2342, 0.2248, 0.4428], ["Ge", 0.0338, 0.5347, 0.4303], ["Ge", 0.2114, 0.7665, 0.4685], ["Ge", 0.5263, 0.0037, 0.4359], ["Ge", 0.7264, 0.2459, 0.435], ["Ge", 0.4949, 0.5269, 0.4292], ["Ge", 0.7293, 0.735, 0.4332], ["Ge", 0.3683, 0.115, 0.3964], ["Ge", 0.3461, 0.6478, 0.3933], ["Ge", 0.8795, 0.1302, 0.3953], ["Ge", 0.8747, 0.6252, 0.3914], ["Si", 0.1472, 0.3823, 0.3953], ["Si", 0.1386, 0.8772, 0.4026], ["Si", 0.6184, 0.3834, 0.3915], ["Si", 0.6338, 0.8795, 0.3883], ["Si", 0.2498, 0.9919, 0.3521], ["Si", 0.2583, 0.5025, 0.3488], ["Si", 0.7563, 0.0057, 0.3494], ["Si", 0.7497, 0.4984, 0.3493], ["Ge", 0.0078, 0.2613, 0.3526], ["Ge", 0.0081, 0.7594, 0.3531], ["Ge", 0.4965, 0.2475, 0.3514], ["Ge", 0.4979, 0.7493, 0.35], ["Ge", 0.1264, 0.1236, 0.3065], ["Ge", 0.3736, 0.3764, 0.3065], ["Ge", 0.1264, 0.6236, 0.3065], ["Ge", 0.3736, 0.8764, 0.3065], ["Ge", 0.6264, 0.1236, 0.3065], ["Ge", 0.8736, 0.3764, 0.3065], ["Ge", 0.6264, 0.6236, 0.3065], ["Ge", 0.8736, 0.8764, 0.3065], ["Ge", 0.0014, 0.9986, 0.2617], ["Ge", 0.2486, 0.2514, 0.2617], ["Ge", 0.0014, 0.4986, 0.2617], ["Ge", 0.2486, 0.7514, 0.2617], ["Ge", 0.5014, 0.9986, 0.2617], ["Ge", 0.7486, 0.2514, 0.2617], ["Ge", 0.5014, 0.4986, 0.2617], ["Ge", 0.7486, 0.7514, 0.2617], ["Ge", 0.3736, 0.1236, 0.2179], ["Ge", 0.3736, 0.6236, 0.2179], ["Ge", 0.8736, 0.1236, 0.2179], ["Ge", 0.8736, 0.6236, 0.2179], ["Si", 0.1264, 0.3764, 0.2179], ["Si", 0.1264, 0.8764, 0.2179], ["Si", 0.6264, 0.3764, 0.2179], ["Si", 0.6264, 0.8764, 0.2179], ["Si", 0.2486, 0.9986, 0.1751], ["Si", 0.2486, 0.4986, 0.1751], ["Si", 0.7486, 0.9986, 0.1751], ["Si", 0.7486, 0.4986, 0.1751], ["Ge", 0.0014, 0.2514, 0.1751], ["Ge", 0.0014, 0.7514, 0.1751], ["Ge", 0.5014, 0.2514, 0.1751], ["Ge", 0.5014, 0.7514, 0.1751], ["Ge", 0.1264, 0.1236, 0.1313], ["Ge", 0.3736, 0.3764, 0.1313], ["Ge", 0.1264, 0.6236, 0.1313], ["Ge", 0.3736, 0.8764, 0.1313], ["Ge", 0.6264, 0.1236, 0.1313], ["Ge", 0.8736, 0.3764, 0.1313], ["Ge", 0.6264, 0.6236, 0.1313], ["Ge", 0.8736, 0.8764, 0.1313], ["Ge", 0.9941, 0.0029, 0.0855], ["Ge", 0.2428, 0.2565, 0.0849], ["Ge", 0.9939, 0.5041, 0.085], ["Ge", 0.2482, 0.7533, 0.088], ["Ge", 0.4998, 0.0018, 0.0858], ["Ge", 0.7437, 0.2538, 0.0839], ["Ge", 0.4994, 0.4973, 0.0885], ["Ge", 0.7559, 0.7455, 0.0859], ["Ge", 0.3628, 0.1181, 0.0419], ["Ge", 0.3607, 0.6114, 0.047], ["Ge", 0.8523, 0.1147, 0.0372], ["Ge", 0.8546, 0.6037, 0.0365], ["Si", 0.1159, 0.3844, 0.0396], ["Si", 0.129, 0.8793, 0.0451], ["Si", 0.6176, 0.3832, 0.041], ["Si", 0.6246, 0.8708, 0.045], ["Si", 0.2199, 0.019, 0.9997], ["Si", 0.257, 0.4921, 0.9973], ["Si", 0.7609, 0.9474, 0.9953], ["Si", 0.668, 0.5053, 0.9831], ["Ge", 0.0063, 0.2271, 0.0004], ["Ge", 0.9946, 0.7563, 0.0065], ["Ge", 0.4585, 0.2749, 0.0019], ["Ge", 0.5005, 0.7294, 0.0094], ["Si", 0.7276, 0.8598, 0.5936], ["Si", 0.0838, 0.9944, 0.8506], ["O", 0.1952, 0.2717, 0.9121], ["O", 0.1821, 0.1005, 0.8488], ["Dy", 0.324, 0.1184, 0.899], ["Si", 0.2332, 0.5267, 0.6287], ["O", 0.7423, 0.0301, 0.8191], ["O", 0.0653, 0.9287, 0.807], ["O", 0.1631, 0.949, 0.64], ["Dy", 0.3505, 0.3576, 0.6905], ["O", 0.9643, 0.2384, 0.9449], ["O", 0.5972, 0.6457, 0.4471], ["O", 0.54, 0.1433, 0.5508], ["O", 0.8474, 0.7405, 0.6805], ["O", 0.1092, 0.9076, 0.8906], ["O", 0.2101, 0.6767, 0.8718], ["Si", 0.0178, 0.2931, 0.8147], ["Dy", 0.5847, 0.279, 0.6124], ["Si", 0.6774, 0.325, 0.7002], ["O", 0.5406, 0.9225, 0.4834], ["O", 0.6015, 0.9137, 0.5706], ["O", 0.615, 0.4999, 0.6151], ["O", 0.7661, 0.9383, 0.6335], ["Dy", 0.2154, 0.482, 0.8902], ["Dy", 0.7045, 0.0425, 0.6872], ["O", 0.8287, 0.1399, 0.5262], ["Dy", 0.7786, 0.507, 0.7805], ["Si", 0.2597, 0.6679, 0.8241], ["O", 0.3973, 0.9433, 0.8764], ["O", 0.729, 0.2536, 0.6589], ["O", 0.9409, 0.0326, 0.867], ["O", 0.4606, 0.6354, 0.5619], ["O", 0.6204, 0.132, 0.4565], ["Si", 0.3802, 0.7112, 0.6776], ["Si", 0.0039, 0.4653, 0.516], ["O", 0.6329, 0.653, 0.9829], ["O", 0.0331, 0.4393, 0.913], ["O", 0.3294, 0.7958, 0.8125], ["O", 0.4534, 0.1937, 0.7652], ["O", 0.8906, 0.8792, 0.9896], ["O", 0.7797, 0.4558, 0.9579], ["Si", 0.9825, 0.4856, 0.673], ["Dy", 0.928, 0.8781, 0.9174], ["Si", 0.5089, 0.0284, 0.5797], ["Si", 0.0554, 0.298, 0.9106], ["O", 0.3237, 0.163, 0.6945], ["O", 0.0047, 0.3629, 0.6979], ["O", 0.0351, 0.8135, 0.7159], ["O", 0.3427, 0.6971, 0.49], ["Dy", 0.9651, 0.7838, 0.5273], ["O", 0.9313, 0.9435, 0.4785], ["O", 0.1427, 0.4474, 0.5207], ["Dy", 0.1163, 0.4762, 0.7631], ["Si", 0.5068, 0.3709, 0.9211], ["O", 0.2772, 0.3891, 0.7498], ["O", 0.4734, 0.242, 0.9438], ["O", 0.3221, 0.7753, 0.7184], ["Si", 0.8043, 0.2769, 0.5296], ["O", 0.3727, 0.9811, 0.5813], ["O", 0.6681, 0.6119, 0.8971], ["O", 0.2361, 0.6119, 0.5884], ["O", 0.0244, 0.8076, 0.592], ["Si", 0.4404, 0.8455, 0.8435], ["O", 0.5439, 0.8762, 0.8097], ["O", 0.1427, 0.3838, 0.8272], ["O", 0.7185, 0.9311, 0.9464], ["O", 0.2725, 0.9768, 0.9551], ["O", 0.0529, 0.7617, 0.9533], ["Dy", 0.314, 0.5252, 0.5279], ["Dy", 0.7443, 0.9829, 0.5028], ["O", 0.116, 0.1149, 0.9899], ["O", 0.8441, 0.5307, 0.8521], ["O", 0.8184, 0.7768, 0.8725], ["O", 0.6215, 0.4155, 0.8043], ["Dy", 0.9294, 0.2092, 0.7319], ["O", 0.2883, 0.3951, 0.6268], ["O", 0.3173, 0.0024, 0.7564], ["Dy", 0.2792, 0.2428, 0.8003], ["O", 0.8587, 0.7021, 0.7637], ["O", 0.3374, 0.3739, 0.9902], ["O", 0.5464, 0.4594, 0.9586], ["O", 0.6844, 0.6598, 0.8179], ["O", 0.7604, 0.2089, 0.8663], ["O", 0.4944, 0.0163, 0.7065], ["O", 0.8983, 0.0517, 0.6959], ["Dy", 0.5978, 0.7761, 0.9247], ["O", 0.6594, 0.562, 0.5374], ["O", 0.521, 0.699, 0.692], ["O", 0.8173, 0.8862, 0.5555], ["Dy", 0.2148, 0.8188, 0.5865], ["Si", 0.553, 0.5278, 0.5696], ["Dy", 0.4934, 0.8528, 0.7438], ["Dy", 0.239, 0.7869, 0.9296], ["O", 0.6811, 0.8933, 0.7354], ["O", 0.4576, 0.4703, 0.4793], ["O", 0.7216, 0.3253, 0.5675], ["O", 0.9866, 0.2683, 0.8658], ["O", 0.7219, 0.2319, 0.7369], ["O", 0.0978, 0.5244, 0.6462], ["O", 0.0954, 0.2351, 0.7741], ["O", 0.418, 0.2154, 0.8501], ["Si", 0.7638, 0.6461, 0.8614], ["Dy", 0.8092, 0.5125, 0.5785], ["O", 0.5378, 0.3337, 0.6843], ["O", 0.4815, 0.731, 0.8708], ["O", 0.4788, 0.4031, 0.5595], ["O", 0.7181, 0.4619, 0.713], ["O", 0.0934, 0.6525, 0.4634], ["Si", 0.8399, 0.1139, 0.8409], ["Dy", 0.747, 0.8499, 0.7956], ["O", 0.9493, 0.5863, 0.5377], ["O", 0.7499, 0.779, 0.486], ["O", 0.1604, 0.662, 0.7873], ["O", 0.3168, 0.5817, 0.6686], ["O", 0.3641, 0.8014, 0.6391], ["Dy", 0.1787, 0.8541, 0.7599], ["Dy", 0.693, 0.6246, 0.6656], ["Dy", 0.3421, 0.9997, 0.6498], ["O", 0.114, 0.1338, 0.4619], ["O", 0.4344, 0.7758, 0.9607], ["Dy", 0.5474, 0.7301, 0.5082], ["O", 0.7182, 0.7194, 0.6042], ["O", 0.9104, 0.1807, 0.8031], ["O", 0.3325, 0.254, 0.4839], ["O", 0.8654, 0.5076, 0.6449], ["Dy", 0.9747, 0.9024, 0.6525], ["O", 0.9563, 0.4505, 0.4684], ["O", 0.611, 0.366, 0.8862], ["Dy", 0.5947, 0.2316, 0.8222], ["Si", 0.3996, 0.1002, 0.7322], ["Si", 0.9303, 0.7145, 0.7202], ["O", 0.236, 0.5712, 0.9557], ["Dy", 0.8167, 0.3841, 0.8979], ["O", 0.9407, 0.3978, 0.7884], ["Dy", 0.5098, 0.2853, 0.5029], ["O", 0.988, 0.5783, 0.7147], ["O", 0.1569, 0.8231, 0.5176], ["O", 0.9196, 0.3643, 0.54], ["Dy", 0.5256, 0.5331, 0.8489], ["O", 0.5347, 0.0829, 0.6269], ["O", 0.7287, 0.3172, 0.4865], ["O", 0.403, 0.4411, 0.8967], ["O", 0.3445, 0.5531, 0.8236]]}, "definitions": "The barrier for holes is the channel's valence edge less the insulator's, and that for electrons is the insulator's conduction edge less the channel's. By our own rule, the glass's valence edge passes over one filled level for every 20 anions, which in oxides usually puts it 0.2 to 0.7 eV under the highest, and with nitrogen can put it further. Its conduction edge passes over up to as many empty levels that are spread over fewer than ten atoms.", "run_times": ["r²SCAN and HSE06 on the channel's crystal in our DFT code (8 atoms): 227 s on 16 vCPUs (AMD EPYC).", "melt, quench and vibrations of the glass with PET-MAD, 6 runs (108 atoms): 1,056 to 2,107 s each on 4 vCPUs (AMD EPYC, Intel Xeon).", "r²SCAN relaxation of the glass in our DFT code, 6 runs (108 atoms): 201 to 553 s each on 16 vCPUs (AMD EPYC, Intel Xeon).", "levels of the glass in our DFT code, once with HSE06 and twice with dielectric-dependent PBE0, 6 runs (108 atoms): 202 to 467 s each on 16 vCPUs (AMD EPYC, Intel Xeon).", "melt and quench of the insulator on the channel with PET-MAD, 10 runs (231 atoms): 1,111 to 1,419 s each on 16 vCPUs (AMD EPYC, Intel Xeon).", "r²SCAN relaxation of the stack in our DFT code, 10 runs (231 atoms): 155 to 488 s each on 16 vCPUs (AMD EPYC, Intel Xeon)."]}